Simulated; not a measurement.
{"series": "Core levels after adsorption of Si2Cl6 on the bare (100) faces of group IV", "what_changes": "the crystal", "about": "These values are gathered from the members' own records, and the series may have further members that aren't given here. A pair of members is compared in the methods that have both. The methods disagree on it if two put it in opposite orders, each by more than any stated margin, and it's otherwise too close to tell if one is within that margin. Signs are counted likewise. A percentage is null where the mean size is within the margin. Agreement between methods doesn't show that they're right.", "quantities": [{"quantity": "Si 2p3/2 binding energy from the clean face's vacuum level, in eV", "methods_and_checks": ["Plane-wave PAW DFT in VASP 6.6.1, as the difference of total energies with and without a core hole, corrected on a surface for the hole's periodic images. Each functional takes the same structure, which r²SCAN+rVV10 in our DFT code relaxed, mostly from a learned potential's proposal. Each element's binding energies are tied to one measured line, so the functionals' agreement on their size shows little, and it's their changes between members that test them. The runs have a frozen core, and on our test molecules r²SCAN's 2p shifts of Al, Si, P and S were on average 6 to 7% larger than all-electron PySCF's, by up to 0.6 eV, and some metals' were off by as large a share or more. A small shift whose initial- and final-state parts nearly cancel can be off by a larger one. A member with unlike atoms of an element gives the sort that its note names. Unless the quantity names an element, that atom can be of another element from one member to the next, as the one that binds comes first. Outside metals each face has its own zero, its vacuum level, so a change of binding energy between faces includes that of their potentials, and spectra wouldn't show it as it stands. Members can differ in their site and coverage, and their own records have the known errors."], "members": [{"member": "bare Si(100), with buckled dimers (p(2×2))", "note": "2p3/2 of Si in Si2Cl6, bonded to 3 Cl and Si, and to Si of the surface; its sort is unchecked against measurements", "r²SCAN": 106.8, "HSE06": 106.91, "PBEsol": 106.64}, {"member": "bare Si₀.₅Ge₀.₅(100), with buckled dimers (p(2×2))", "note": "2p3/2 of Si in Si2Cl6, bonded to 3 Cl and Si, and to Ge of the surface; its sort is unchecked against measurements", "r²SCAN": 106.71, "HSE06": 106.8, "PBEsol": 106.54}, {"member": "bare Ge(100), with buckled dimers (p(2×2))", "note": "2p3/2 of Si in Si2Cl6, bonded to 3 Cl and Si, and to Ge of the surface; its sort is unchecked against measurements", "r²SCAN": 106.45, "HSE06": 106.53, "PBEsol": 106.31}], "agreement": {"margin": 0.1, "all methods": {"on_each_member's_sign": {"agree": 3, "disagree": 0}, "on_each_pair's_order": {"agree": 2, "disagree": 0, "too_close_to_tell": 1}}, "HSE06 against r²SCAN": {"on_each_member's_sign": {"agree": 3, "disagree": 0}, "on_each_pair's_order": {"agree": 2, "disagree": 0, "too_close_to_tell": 1}, "mean_difference": 0.0933, "mean_absolute_difference_as_percent_of_the_mean_size": 0.1, "mean_absolute_difference_in_changes_between_members_as_percent_of_their_mean_size": 8.6}, "PBEsol against r²SCAN": {"on_each_member's_sign": {"agree": 3, "disagree": 0}, "on_each_pair's_order": {"agree": 2, "disagree": 0, "too_close_to_tell": 1}, "mean_difference": -0.157, "mean_absolute_difference_as_percent_of_the_mean_size": 0.1, "mean_absolute_difference_in_changes_between_members_as_percent_of_their_mean_size": 8.6}}}, {"quantity": "shift from free Si2Cl6's Si bonded to 3 Cl and Si, in eV", "methods_and_checks": ["Plane-wave PAW DFT in VASP 6.6.1, as the difference of total energies with and without a core hole, corrected on a surface for the hole's periodic images. Each functional takes the same structure, which r²SCAN+rVV10 in our DFT code relaxed, mostly from a learned potential's proposal. Each element's binding energies are tied to one measured line, so the functionals' agreement on their size shows little, and it's their changes between members that test them. The runs have a frozen core, and on our test molecules r²SCAN's 2p shifts of Al, Si, P and S were on average 6 to 7% larger than all-electron PySCF's, by up to 0.6 eV, and some metals' were off by as large a share or more. A small shift whose initial- and final-state parts nearly cancel can be off by a larger one. A member with unlike atoms of an element gives the sort that its note names. Unless the quantity names an element, that atom can be of another element from one member to the next, as the one that binds comes first. Outside metals each face has its own zero, its vacuum level, so a change of binding energy between faces includes that of their potentials, and spectra wouldn't show it as it stands. Members can differ in their site and coverage, and their own records have the known errors."], "members": [{"member": "bare Si(100), with buckled dimers (p(2×2))", "note": "2p3/2 of Si in Si2Cl6, bonded to 3 Cl and Si, and to Si of the surface; counted from free Si2Cl6's Si bonded to 3 Cl and Si; its sort is unchecked against measurements", "r²SCAN": -2.39, "HSE06": -2.39, "PBEsol": -2.41}, {"member": "bare Si₀.₅Ge₀.₅(100), with buckled dimers (p(2×2))", "note": "2p3/2 of Si in Si2Cl6, bonded to 3 Cl and Si, and to Ge of the surface; counted from free Si2Cl6's Si bonded to 3 Cl and Si; its sort is unchecked against measurements", "r²SCAN": -2.48, "HSE06": -2.5, "PBEsol": -2.51}, {"member": "bare Ge(100), with buckled dimers (p(2×2))", "note": "2p3/2 of Si in Si2Cl6, bonded to 3 Cl and Si, and to Ge of the surface; counted from free Si2Cl6's Si bonded to 3 Cl and Si; its sort is unchecked against measurements", "r²SCAN": -2.73, "HSE06": -2.77, "PBEsol": -2.74}], "agreement": {"margin": 0.1, "all methods": {"on_each_member's_sign": {"agree": 3, "disagree": 0}, "on_each_pair's_order": {"agree": 2, "disagree": 0, "too_close_to_tell": 1}}, "HSE06 against r²SCAN": {"on_each_member's_sign": {"agree": 3, "disagree": 0}, "on_each_pair's_order": {"agree": 2, "disagree": 0, "too_close_to_tell": 1}, "mean_difference": -0.02, "mean_absolute_difference_as_percent_of_the_mean_size": 0.8, "mean_absolute_difference_in_changes_between_members_as_percent_of_their_mean_size": 11.8}, "PBEsol against r²SCAN": {"on_each_member's_sign": {"agree": 3, "disagree": 0}, "on_each_pair's_order": {"agree": 2, "disagree": 0, "too_close_to_tell": 1}, "mean_difference": -0.02, "mean_absolute_difference_as_percent_of_the_mean_size": 0.8, "mean_absolute_difference_in_changes_between_members_as_percent_of_their_mean_size": 5.9}}}, {"quantity": "Cl 2p3/2 binding energy from the clean face's vacuum level, in eV", "methods_and_checks": ["Plane-wave PAW DFT in VASP 6.6.1, as the difference of total energies with and without a core hole, corrected on a surface for the hole's periodic images. Each functional takes the same structure, which r²SCAN+rVV10 in our DFT code relaxed, mostly from a learned potential's proposal. Each element's binding energies are tied to one measured line, so the functionals' agreement on their size shows little, and it's their changes between members that test them. The runs have a frozen core, and on our test molecules r²SCAN's 2p shifts of Al, Si, P and S were on average 6 to 7% larger than all-electron PySCF's, by up to 0.6 eV, and some metals' were off by as large a share or more. A small shift whose initial- and final-state parts nearly cancel can be off by a larger one. A member with unlike atoms of an element gives the sort that its note names. Unless the quantity names an element, that atom can be of another element from one member to the next, as the one that binds comes first. Outside metals each face has its own zero, its vacuum level, so a change of binding energy between faces includes that of their potentials, and spectra wouldn't show it as it stands. Members can differ in their site and coverage, and their own records have the known errors."], "members": [{"member": "bare Si(100), with buckled dimers (p(2×2))", "note": "2p3/2 of Cl in Si2Cl6, bonded to Si, and to Si of the surface; its sort is unchecked against measurements", "r²SCAN": 205.08, "HSE06": 205.03, "PBEsol": 204.92}, {"member": "bare Si₀.₅Ge₀.₅(100), with buckled dimers (p(2×2))", "note": "2p3/2 of Cl in Si2Cl6, bonded to Si, and to Si of the surface; its sort is unchecked against measurements", "r²SCAN": 204.72, "HSE06": 204.64, "PBEsol": 204.58}, {"member": "bare Ge(100), with buckled dimers (p(2×2))", "note": "2p3/2 of Cl in Si2Cl6, bonded to Si, and to Ge of the surface; its sort is unchecked against measurements", "r²SCAN": 204.44, "HSE06": 204.39, "PBEsol": 204.32}], "agreement": {"margin": 0.1, "all methods": {"on_each_member's_sign": {"agree": 3, "disagree": 0}, "on_each_pair's_order": {"agree": 3, "disagree": 0}}, "HSE06 against r²SCAN": {"on_each_member's_sign": {"agree": 3, "disagree": 0}, "on_each_pair's_order": {"agree": 3, "disagree": 0}, "mean_difference": -0.06, "mean_absolute_difference_as_percent_of_the_mean_size": 0.0, "mean_absolute_difference_in_changes_between_members_as_percent_of_their_mean_size": 4.7}, "PBEsol against r²SCAN": {"on_each_member's_sign": {"agree": 3, "disagree": 0}, "on_each_pair's_order": {"agree": 3, "disagree": 0}, "mean_difference": -0.14, "mean_absolute_difference_as_percent_of_the_mean_size": 0.1, "mean_absolute_difference_in_changes_between_members_as_percent_of_their_mean_size": 6.3}}}, {"quantity": "shift from free Si2Cl6's Cl bonded to Si, in eV", "methods_and_checks": ["Plane-wave PAW DFT in VASP 6.6.1, as the difference of total energies with and without a core hole, corrected on a surface for the hole's periodic images. Each functional takes the same structure, which r²SCAN+rVV10 in our DFT code relaxed, mostly from a learned potential's proposal. Each element's binding energies are tied to one measured line, so the functionals' agreement on their size shows little, and it's their changes between members that test them. The runs have a frozen core, and on our test molecules r²SCAN's 2p shifts of Al, Si, P and S were on average 6 to 7% larger than all-electron PySCF's, by up to 0.6 eV, and some metals' were off by as large a share or more. A small shift whose initial- and final-state parts nearly cancel can be off by a larger one. A member with unlike atoms of an element gives the sort that its note names. Unless the quantity names an element, that atom can be of another element from one member to the next, as the one that binds comes first. Outside metals each face has its own zero, its vacuum level, so a change of binding energy between faces includes that of their potentials, and spectra wouldn't show it as it stands. Members can differ in their site and coverage, and their own records have the known errors."], "members": [{"member": "bare Si(100), with buckled dimers (p(2×2))", "note": "2p3/2 of Cl in Si2Cl6, bonded to Si, and to Si of the surface; counted from free Si2Cl6's Cl bonded to Si; its sort is unchecked against measurements", "r²SCAN": -1.38, "HSE06": -1.44, "PBEsol": -1.5}, {"member": "bare Si₀.₅Ge₀.₅(100), with buckled dimers (p(2×2))", "note": "2p3/2 of Cl in Si2Cl6, bonded to Si, and to Si of the surface; counted from free Si2Cl6's Cl bonded to Si; its sort is unchecked against measurements", "r²SCAN": -1.74, "HSE06": -1.82, "PBEsol": -1.84}, {"member": "bare Ge(100), with buckled dimers (p(2×2))", "note": "2p3/2 of Cl in Si2Cl6, bonded to Si, and to Ge of the surface; counted from free Si2Cl6's Cl bonded to Si; its sort is unchecked against measurements", "r²SCAN": -2.02, "HSE06": -2.07, "PBEsol": -2.1}], "agreement": {"margin": 0.1, "all methods": {"on_each_member's_sign": {"agree": 3, "disagree": 0}, "on_each_pair's_order": {"agree": 3, "disagree": 0}}, "HSE06 against r²SCAN": {"on_each_member's_sign": {"agree": 3, "disagree": 0}, "on_each_pair's_order": {"agree": 3, "disagree": 0}, "mean_difference": -0.0633, "mean_absolute_difference_as_percent_of_the_mean_size": 3.7, "mean_absolute_difference_in_changes_between_members_as_percent_of_their_mean_size": 4.7}, "PBEsol against r²SCAN": {"on_each_member's_sign": {"agree": 3, "disagree": 0}, "on_each_pair's_order": {"agree": 3, "disagree": 0}, "mean_difference": -0.1, "mean_absolute_difference_as_percent_of_the_mean_size": 5.8, "mean_absolute_difference_in_changes_between_members_as_percent_of_their_mean_size": 6.3}}}, {"quantity": "shift from the substrate's own line, of a surface atom that the species has changed, in eV", "methods_and_checks": ["Plane-wave PAW DFT in VASP 6.6.1, as the difference of total energies with and without a core hole, corrected on a surface for the hole's periodic images. Each functional takes the same structure, which r²SCAN+rVV10 in our DFT code relaxed, mostly from a learned potential's proposal. Each element's binding energies are tied to one measured line, so the functionals' agreement on their size shows little, and it's their changes between members that test them. The runs have a frozen core, and on our test molecules r²SCAN's 2p shifts of Al, Si, P and S were on average 6 to 7% larger than all-electron PySCF's, by up to 0.6 eV, and some metals' were off by as large a share or more. A small shift whose initial- and final-state parts nearly cancel can be off by a larger one. A member with unlike atoms of an element gives the sort that its note names. Unless the quantity names an element, that atom can be of another element from one member to the next, as the one that binds comes first. Outside metals each face has its own zero, its vacuum level, so a change of binding energy between faces includes that of their potentials, and spectra wouldn't show it as it stands. Members can differ in their site and coverage, and their own records have the known errors."], "members": [{"member": "bare Si(100), with buckled dimers (p(2×2))", "note": "2p3/2 of surface Si bonded to 3 Si, and to Cl of the species; its sort is unchecked against measurements", "r²SCAN": 1.01, "HSE06": 1.08, "PBEsol": 0.9}, {"member": "bare Si₀.₅Ge₀.₅(100), with buckled dimers (p(2×2))", "note": "2p3/2 of surface Si bonded to Si and 2 Ge, and to Cl of the species; its sort is unchecked against measurements", "r²SCAN": 0.73, "HSE06": 0.78, "PBEsol": 0.66}, {"member": "bare Ge(100), with buckled dimers (p(2×2))", "note": "3d5/2 of surface Ge bonded to 3 Ge, and to Si of the species; its sort is unchecked against measurements", "r²SCAN": 0.02, "HSE06": 0.06, "PBEsol": 0.0}], "agreement": {"margin": 0.1, "all methods": {"on_each_member's_sign": {"agree": 2, "disagree": 0, "too_close_to_tell": 1}, "on_each_pair's_order": {"agree": 3, "disagree": 0}}, "HSE06 against r²SCAN": {"on_each_member's_sign": {"agree": 2, "disagree": 0, "too_close_to_tell": 1}, "on_each_pair's_order": {"agree": 3, "disagree": 0}, "mean_difference": 0.0533, "mean_absolute_difference_as_percent_of_the_mean_size": 9.1, "mean_absolute_difference_in_changes_between_members_as_percent_of_their_mean_size": 3.0}, "PBEsol against r²SCAN": {"on_each_member's_sign": {"agree": 2, "disagree": 0, "too_close_to_tell": 1}, "on_each_pair's_order": {"agree": 3, "disagree": 0}, "mean_difference": -0.0667, "mean_absolute_difference_as_percent_of_the_mean_size": 11.4, "mean_absolute_difference_in_changes_between_members_as_percent_of_their_mean_size": 9.1}}}]}